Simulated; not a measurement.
{"formula": "Mg3TeO6", "space_group": "R-3", "property": "infrared spectrum", "method": {"name": "r²SCAN, from the harmonic vibrations at Γ and the Born charges", "program": "dft", "known_error": "In our tests of r²SCAN on 200 measured infrared and Raman lines of 41 crystals, half of the frequencies were within 1.6% and nine in ten within 7%, soft ones worst, but no intensity was compared with a measurement."}, "notes": ["By symmetry, the optical modes are 9Ag + 9Eg, seen in Raman spectra alone; and 10Au + 10Eu, seen in infrared spectra alone.", "The lines are at their harmonic, transverse frequencies. Stability away from Γ wasn't calculated. Intensities are areas, averaged over directions and for a mole of the formula as it's written. A relative one has the largest as 100, and is null where symmetry forbids the line. Brackets give the direction of the field that is absorbed. Only the main shares of the kinetic energy are given. A line with no motion named may still stretch bonds.", "The values leave out spin–orbit coupling.", "The remaining notes are on the crystal's structure and ground state.", "The gap in r²SCAN is typically 20 to 30% too narrow, by our tests."], "caution": "Some of these results are doubtful; see the notes after them.", "structure": {"cell": {"a": 8.6, "c": 10.323}, "sites": [["Mg", "18f", 0.0404, 0.2654, 0.2111], ["Te", "3a", 0, 0, 0], ["Te", "3b", 0, 0, 0.5], ["O", "18f", 0.025, 0.1857, 0.8844], ["O", "18f", 0.0291, 0.2017, 0.4006]], "relaxed_in": "r²SCAN", "starting_structure": "a calculated one from the Materials Project"}, "values": {"infrared_active_lines": 20, "strongest_line_cm-1": 429, "its_intensity_km_per_mol": 1361, "total_intensity_km_per_mol": 6020, "highest_polar_longitudinal_frequency_cm-1": 802, "lines": [{"frequency_cm-1": 152, "symmetry": "Eu (⊥ c)", "relative_intensity": 0, "raman_active": false, "kinetic_energy": "Te 64%, O 20%, Mg 16%"}, {"frequency_cm-1": 162, "symmetry": "Au (∥ c)", "relative_intensity": 0, "raman_active": false, "kinetic_energy": "Te 63%, Mg 19%, O 18%"}, {"frequency_cm-1": 207, "symmetry": "Eg", "relative_intensity": null, "raman_active": true, "kinetic_energy": "O 56%, Mg 44%", "motion": "stretches Mg–O"}, {"frequency_cm-1": 218, "symmetry": "Eu (⊥ c)", "relative_intensity": 1, "raman_active": false, "kinetic_energy": "Mg 60%, O 30%"}, {"frequency_cm-1": 250, "symmetry": "Ag", "relative_intensity": null, "raman_active": true, "kinetic_energy": "O 63%, Mg 37%"}, {"frequency_cm-1": 260, "symmetry": "Au (∥ c)", "relative_intensity": 0, "raman_active": false, "kinetic_energy": "Mg 77%"}, {"frequency_cm-1": 261, "symmetry": "Ag", "relative_intensity": null, "raman_active": true, "kinetic_energy": "O 52%, Mg 48%"}, {"frequency_cm-1": 265, "symmetry": "Eg", "relative_intensity": null, "raman_active": true, "kinetic_energy": "O 97%"}, {"frequency_cm-1": 275, "symmetry": "Eu (⊥ c)", "relative_intensity": 52, "raman_active": false, "kinetic_energy": "Mg 57%, O 39%", "motion": "stretches Mg–O"}, {"frequency_cm-1": 283, "symmetry": "Ag", "relative_intensity": null, "raman_active": true, "kinetic_energy": "Mg 63%, O 37%"}, {"frequency_cm-1": 287, "symmetry": "Eg", "relative_intensity": null, "raman_active": true, "kinetic_energy": "Mg 69%, O 31%"}, {"frequency_cm-1": 292, "symmetry": "Au (∥ c)", "relative_intensity": 2, "raman_active": false, "kinetic_energy": "Mg 68%, Te 25%"}, {"frequency_cm-1": 298, "symmetry": "Au (∥ c)", "relative_intensity": 5, "raman_active": false, "kinetic_energy": "O 85%", "motion": "stretches Mg–O"}, {"frequency_cm-1": 315, "symmetry": "Ag", "relative_intensity": null, "raman_active": true, "kinetic_energy": "O 51%, Mg 49%", "motion": "stretches Mg–O"}, {"frequency_cm-1": 326, "symmetry": "Eu (⊥ c)", "relative_intensity": 36, "raman_active": false, "kinetic_energy": "Mg 62%, O 19%, Te 19%", "motion": "stretches Mg–O"}, {"frequency_cm-1": 344, "symmetry": "Au (∥ c)", "relative_intensity": 6, "raman_active": false, "kinetic_energy": "O 63%, Mg 29%"}, {"frequency_cm-1": 344, "symmetry": "Eg", "relative_intensity": null, "raman_active": true, "kinetic_energy": "Mg 85%, O 15%"}, {"frequency_cm-1": 371, "symmetry": "Eu (⊥ c)", "relative_intensity": 9, "raman_active": false, "kinetic_energy": "O 63%, Mg 37%", "motion": "stretches Mg–O"}, {"frequency_cm-1": 375, "symmetry": "Au (∥ c)", "relative_intensity": 34, "raman_active": false, "kinetic_energy": "O 67%, Mg 32%", "motion": "stretches Mg–O"}, {"frequency_cm-1": 376, "symmetry": "Eg", "relative_intensity": null, "raman_active": true, "kinetic_energy": "Mg 88%", "motion": "stretches Mg–O"}, {"frequency_cm-1": 379, "symmetry": "Ag", "relative_intensity": null, "raman_active": true, "kinetic_energy": "Mg 93%"}, {"frequency_cm-1": 393, "symmetry": "Eu (⊥ c)", "relative_intensity": 3, "raman_active": false, "kinetic_energy": "O 82%"}, {"frequency_cm-1": 429, "symmetry": "Eu (⊥ c)", "relative_intensity": 100, "raman_active": false, "kinetic_energy": "O 71%, Te 17%", "motion": "stretches Mg–O"}, {"frequency_cm-1": 434, "symmetry": "Au (∥ c)", "relative_intensity": 44, "raman_active": false, "kinetic_energy": "O 69%, Te 18%", "motion": "stretches Mg–O"}, {"frequency_cm-1": 450, "symmetry": "Eg", "relative_intensity": null, "raman_active": true, "kinetic_energy": "O 96%"}, {"frequency_cm-1": 464, "symmetry": "Ag", "relative_intensity": null, "raman_active": true, "kinetic_energy": "O 96%", "motion": "stretches Mg–O"}, {"frequency_cm-1": 470, "symmetry": "Ag", "relative_intensity": null, "raman_active": true, "kinetic_energy": "O 97%"}, {"frequency_cm-1": 497, "symmetry": "Eg", "relative_intensity": null, "raman_active": true, "kinetic_energy": "O 95%", "motion": "stretches Mg–O"}, {"frequency_cm-1": 508, "symmetry": "Eu (⊥ c)", "relative_intensity": 8, "raman_active": false, "kinetic_energy": "O 64%, Te 19%, Mg 17%"}, {"frequency_cm-1": 541, "symmetry": "Au (∥ c)", "relative_intensity": 0, "raman_active": false, "kinetic_energy": "O 65%, Mg 20%, Te 15%"}, {"frequency_cm-1": 642, "symmetry": "Au (∥ c)", "relative_intensity": 29, "raman_active": false, "kinetic_energy": "O 86%", "motion": "stretches Te–O"}, {"frequency_cm-1": 674, "symmetry": "Eu (⊥ c)", "relative_intensity": 82, "raman_active": false, "kinetic_energy": "O 89%", "motion": "stretches Te–O"}, {"frequency_cm-1": 681, "symmetry": "Eg", "relative_intensity": null, "raman_active": true, "kinetic_energy": "O 100%", "motion": "stretches Te–O and Mg–O"}, {"frequency_cm-1": 696, "symmetry": "Eu (⊥ c)", "relative_intensity": 8, "raman_active": false, "kinetic_energy": "O 91%", "motion": "stretches Te–O"}, {"frequency_cm-1": 726, "symmetry": "Au (∥ c)", "relative_intensity": 21, "raman_active": false, "kinetic_energy": "O 94%", "motion": "stretches Te–O and Mg–O"}, {"frequency_cm-1": 728, "symmetry": "Eg", "relative_intensity": null, "raman_active": true, "kinetic_energy": "O 99%", "motion": "stretches Te–O"}, {"frequency_cm-1": 770, "symmetry": "Ag", "relative_intensity": null, "raman_active": true, "kinetic_energy": "O 98%", "motion": "stretches Te–O and Mg–O"}, {"frequency_cm-1": 778, "symmetry": "Ag", "relative_intensity": null, "raman_active": true, "kinetic_energy": "O 98%", "motion": "stretches Te–O and Mg–O"}]}, "ground_state": {"method": "r²SCAN", "program": "dft", "energy_above_hull_meV_per_atom": 0, "magnetic_order": "none"}, "notes_on_the_results": {"notes": ["The second strongest line, at 674 cm⁻¹, is 82% as strong as the strongest, so a small error could make them change places.", "The Born charges, as means over directions and each element's atoms, are 2.12 for Mg, 4.63 for Te and −1.83 for O.", "The remaining notes are on the crystal's structure and ground state.", "Learned potentials relaxed some other structures of this formula and put them higher, and DFT didn't calculate them, so one may still be lower."]}, "run_times": {"this_property": ["r²SCAN DFPT Γ-point phonons, permittivity and Born charges with their ground state (20 atoms, 54 k-points, 54-point k-mesh for the density and further k-points of its own for the field's response): 30 s on 16 vCPUs (AMD EPYC)."]}}